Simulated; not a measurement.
{"formula": "RbLiLaBr5", "space_group": "C2/c", "property": "refractive index and optical absorption", "method": {"name": "r²SCAN+rVV10 by independent particles, moved to HSE06's gap, without excitons, local fields, phonons or spin–orbit coupling", "program": "dft", "known_error": "In our tests on 54 crystals with direct gaps over 1.2 eV, it missed the refractive index measured below the gap by 3% on average, while Abbe numbers were about a quarter too high, and absorption near the edge was often only half the measured."}, "notes": ["r²SCAN+rVV10 misplaces the f levels of La, so the transitions from or to them are unreliable.", "The onsets rest on HSE06's gap, which is too narrow in such halides, and leave out excitons, which lower a real edge and so take back part of that error. In our tests on five, that gap lay from 1.5 eV under the measured edge of absorption to 0.3 above it.", "Coordinates of k are in the reciprocal axes of the conventional cell.", "The remaining notes are on the crystal's structure and ground state.", "The gap of a halide in r²SCAN+rVV10 is typically 25 to 35% too narrow, by our tests."], "caution": "Some of these results are doubtful; see the notes after them.", "values": {"refractive_index_at_long_wavelengths": 1.72, "electronic_permittivity": 2.95, "refractive_index_at_589_nm": 1.75, "refractive_index_at_589_nm_by_polarisation": {"along c": 1.73, "perpendicular to the bc plane": 1.75, "along b": 1.76}, "birefringence_at_long_wavelengths": 0.027, "birefringence_at_589_nm": 0.029, "abbe_number": 32, "onset_of_direct_absorption_at_1_per_μm_eV": 5.42, "onset_above_band_gap_eV": 0.06, "onset_of_direct_absorption_at_10_per_μm_eV": 5.54, "direct_absorption_at_589_nm_per_μm": 0, "efficiency_of_an_ideal_solar_cell_0.5_μm_thick_by_direct_absorption_percent": 0.0}, "structure": {"cell": {"a": 9.221, "b": 12.817, "c": 10.484, "beta": 110.55}, "sites": [["Rb", "4e", 0, 0.3652, 0.25], ["Li", "4e", 0, 0.6869, 0.25], ["La", "4a", 0, 0, 0], ["Br", "4e", 0, 0.1019, 0.25], ["Br", "8f", 0.1245, 0.2012, 0.6221], ["Br", "8f", 0.1814, 0.4258, 0.9451]], "relaxed_in": "r²SCAN+rVV10", "starting_structure": "a calculated one from the Alexandria database"}, "ground_state": {"method": "r²SCAN+rVV10", "program": "dft", "energy_above_hull_meV_per_atom": 83, "magnetic_order": "none"}, "notes_on_the_results": {"notes": ["Every transition is moved up by 0.96 eV, which makes the least direct gap 5.37 eV, as in HSE06. That is also its band gap, to within 0.02 eV.", "The transition across r²SCAN+rVV10's least direct gap, at a point near k = (0, 0.22, 0), is forbidden or nearly so: its Kane energy 2|p|²/m is under 0.01 eV. The first transition at that point whose mean Kane energy is 1 eV or more lies 0.61 eV higher.", "The polarisations' onsets lie close together: their spread, from where one reaches 1 per μm to where all do, is 0.03 eV.", "Up to 12 eV, the mean ε₂, smoothed by 0.1 eV, has peaks of 3.7 at 6.4 eV and 3.7 at 8.9 eV.", "Spin–orbit coupling, which is left out, narrows the least direct gap by 0.12 eV, and may move the onsets by as much."]}, "run_times": {"this_property": ["HSE06 single point with band energies (16 atoms, 12 k-points, bands at 5 k-points): 15 s on 16 vCPUs (AMD EPYC).", "r²SCAN+rVV10 single point with independent-particle optics (16 atoms, 30 k-points, 180 bands, k·p interpolation between the k-points): 2.0 min on 4 vCPUs (Intel Xeon).", "r²SCAN+rVV10 single point with independent-particle optics (16 atoms, 30 k-points, 1 k-point for the optics, 70 empty bands): 38 s on 4 vCPUs (Intel Xeon).", "Together these used 14 vCPU-minutes."]}}